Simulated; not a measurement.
{"formula": "YCoSi", "space_group": "Pnma", "property": "orbital make-up of the electronic states", "method": {"name": "r²SCAN, with Löwdin's projections of the states", "program": "our DFT code", "known_error": "In our tests on 61 crystals, our DFT code and VASP agreed within 0.05 eV on a centre and 1 point on a share nine times in ten, but another choice of orbitals often changes a share by 10 to 60% of itself, and typically moves a centre by 0.1 eV, or by 0.3 for an early metal's d and 0.7 for a metal's p."}, "notes": ["Our DFT code projects the states on free atoms' orbitals, made orthogonal by Löwdin's method, and our own script averages over energy, so counts and shares are approximate.", "A shell's centre is the mean energy of the middle 80% of its filled states, over all its element's atoms, and its marks are the means around their 10% and 90% points. Its count includes its share of the bonds, so a formally empty shell has one too.", "Energies are from the Fermi level, and states are counted down to −12 eV, or −17 for Y 4d and Si 3p. A shell may have gaps between its marks, so its centre is a mean and needn't be a level. Weight in a distant band can pull a mark far out, and the centre too.", "Densities of states are of both spins, and are converged to about 5%, except beside narrow peaks and in dips. Those at the Fermi level are averaged over about 0.1 eV, so beside a steep edge they take in its tail.", "The rest of the states lies in shells that aren't named, such as most elements' outer s, or in no orbital, as between the atoms. Most metals' empty p shells aren't projected on, so their neighbours' counts and shares take in part of that weight.", "The d shell of Y is wide enough to take in part of the neighbours' states, so its weight in the filled states and at the Fermi level can be too high.", "The remaining notes are on the crystal's structure and ground state.", "r²SCAN puts the magnetic metals Cr, Fe and Co too low in energy beside many of their compounds, so one that has been made can seem unstable, most of all where that element is among its competing phases.", "r²SCAN can give a metal moments that are too large, or that the real one lacks, and can choose the wrong order."], "caution": "The crystal's structure or ground state is in some doubt; see the notes after the results.", "values": {"filled_shells": {"Y 4d": {"electrons_per_atom": 2.3, "centre_eV": -2.47, "lower_mark_eV": -6.9, "upper_mark_eV": -0.4}, "Co 3d": {"electrons_per_atom": 7.9, "centre_eV": -1.87, "lower_mark_eV": -3.4, "upper_mark_eV": -0.7}, "Si 3p": {"electrons_per_atom": 3.1, "centre_eV": -2.92, "lower_mark_eV": -4.7, "upper_mark_eV": -0.8}}, "states_at_the_fermi_level_per_eV_per_atom": 0.7, "mean_states_per_eV_per_atom_in_ranges_from_the_fermi_level": {"−1.5 to 0 eV": 1.06, "−0.3 to 0 eV": 0.65, "0 to 0.3 eV": 0.5, "0 to 1.5 eV": 0.5}, "shares_at_the_fermi_level_percent": {"Co 3d": 42, "Y 4d": 30, "Si 3p": 20, "the rest": 9}, "states_at_the_fermi_level_per_eV_per_atom_of_its_element": {"Y 4d": 0.62, "Co 3d": 0.88, "Si 3p": 0.41}}, "structure": {"cell": {"a": 6.907, "b": 4.207, "c": 6.933}, "sites": [["Y", "4c", 0.0192, 0.25, 0.193], ["Co", "4c", 0.3473, 0.25, 0.9311], ["Si", "4c", 0.194, 0.25, 0.603]], "relaxed_in": "r²SCAN", "starting_structure": "a calculated one from the Materials Project"}, "ground_state": {"method": "r²SCAN", "program": "our DFT code", "energy_above_hull_meV_per_atom": 51, "magnetic_order": "antiferromagnetic"}, "notes_on_the_results": {"notes": ["Within 1.5 eV of the Fermi level the density of states, per eV and atom and averaged over about 0.1 eV, is highest (1.76) at −1.10 eV. It stays above half of that from −2.23 to −0.53 eV, which reaches beyond those 1.5 eV. Within 1.5 eV of the Fermi level it is lowest (0.23) at +0.45 eV.", "The remaining notes are on the crystal's structure and ground state.", "The crystal lies 51 meV per atom above another structure of this formula, one built by analogy with a form of TbCoSi, in space group P4/nmm."]}, "run_times": {"this_property": ["Our DFT code, r²SCAN single point with density of states (12 atoms, 225 k-points, 1,600-point k-mesh for the density of states, spin-polarised): 1.8 min on 16 vCPUs (AMD EPYC)."]}}